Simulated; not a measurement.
{"property": "hyperfine couplings of a paramagnetic defect, as ESR and ENDOR would see them", "host": "bixbyite In₂O₃", "formula": "In2O3", "defect": "Na on a site of In", "symbol": "Na_In", "charge": -1, "spin_S": "1/2", "lies_on": "site 1 of In's 2 kinds (6 O at a mean 2.18 Å in the crystal)", "method": "Every coupling is calculated by DFT, and not measured, in the plane-wave PAW program VASP 6.6.1 (a patched build), with the tensors as in Szász, Hornos, Marsman and Gali (Phys. Rev. B 88, 075202). Each is under its method's name: the screened hybrid HSE06; DD-PBE0, an unscreened hybrid with a share of 1/ε∞ = 0.232 of exact exchange (with ε∞ from r²SCAN in our DFT code); the meta-GGA r²SCAN; or the GGA PBEsol. With less exact exchange a trapped carrier tends to spread further. The cell has 160 sites, on r²SCAN's lattice from our DFT code, with the Γ point alone, a cutoff of 400 eV and the PAW files In_d, Na_pv and O. The starting structure and the spin came from an earlier search over sites, shapes and spins, in r²SCAN and HSE06 in our DFT code. HSE06 relaxed it at that spin, aiming at forces under 0.05 eV/Å. Each method was then made self-consistent at that one structure and spin, from HSE06's orbitals. The contact term includes VASP's perturbative term for the core's polarisation at O, which VASP finds with a GGA's potential in every method. It leaves out the frozen core's polarisation at In and Na. The calculation is scalar-relativistic, with no spin–orbit coupling, and so has no g shift and no orbital term. It has no vibrations either. Nuclear spins, moments and abundances are from EasySpin's table, after Stone (IAEA INDC(NDS)-0658 and 0650).", "lab_check": "For nuclei other than transition-metal guests' own, the method passed its check against 73 measured couplings of 45 centres: HSE06's median error in a coupling's size was 7%, with 65 within 30%. DD-PBE0's was 7%, r²SCAN's 10% and PBEsol's 19%. HSE06's median error in 16 measured quadrupole couplings' sizes was 8%, and 58 of 71 centres had the point group of their source's model. Signs weren't checked, and many of the measured values were read from abstracts or from others' tables. Another 8 measured centres have no finished calculation.", "known_error": "In tests in HSE06 on a few centres, the largest coupling of the atom with the most spin changed by up to 7% in a cell twice as large (5 centres, in SiC, AlN, Si₃N₄ and HfO₂), by up to 3% with a higher cutoff and finer grids (9 centres), and by under 1% when relaxed further (10). In the first two of those tests, weaker couplings changed by up to 11% and 6%. All of those were at the Γ point. For five more centres in smaller cells of InGaZnO₄, In₂O₃ and ZnO, three of them at a mean-value point, the higher cutoff and finer grids changed none by over 4%. In narrower gaps the spin reaches further, and the errors are larger: for Se⁺ in Si, in PBEsol, 512 sites on a mesh changed the nearest Si's coupling by about 20%, and a weaker one by over a factor of two. Each PAW file was tested on a few small radicals or free ions, against all-electron X2C in PySCF in the same functional, with the coupling's operator by our own code. Each isotope below has VASP's error in a for the worst test with s-like spin, and for the worst with pure p or d spin, whose a comes from polarisation alone, where there was such a test. Those errors are percentages of the all-electron HSE06 value, and a positive one lies on the side away from zero. With p or d spin, much of r²SCAN's and PBEsol's difference from HSE06 in a is this error in the core's treatment, so b and the atoms' spins compare the functionals more fairly. The field gradients weren't tested in that way. Quadrupole couplings of B, Zn, Ga, Ge and In may be somewhat off. Searching 47 defects again, with three times the random moves, found a state that was over 0.1 eV lower at 5 of their 154 stable charges (3%), all in oxides.", "definitions": "Couplings are for H = S·A·I, with the state's whole spin S, and include the sign of the isotope's magnetic moment. The isotropic part a is the contact term. The axial part b is half of the dipolar principal value of largest size, so an axial tensor has a + 2b along its axis and a − b across it. At g = 2, 28.0 MHz splits a line by 1 mT. Vzz is the electric field gradient's principal value of largest size, and η is |Vxx − Vyy|/|Vzz|. In the methods other than HSE06, b and Vzz are from the principal values whose axes lie nearest to HSE06's. An atom's spin is the net spin, in electrons, of all the space that is nearer to it than to any other atom, so a vacancy's is shared among its neighbours. The parts by angular momentum are those within its PAW sphere, which misses much of a diffuse orbital and can take in some of a neighbour's. Places are in Å from the defect's middle. They and the axes are in the Cartesian frame of the primitive cell below. A small v is a vacancy.", "notes": ["In the search this charge was never the lowest, at any Fermi level in the gap, so it would be seen only out of equilibrium, as after light or irradiation."], "structure_in_HSE06": {"in_words": "One Na lies on a 6-fold site of In, with 6 O at 2.29 to 2.48 Å.", "atoms_as_element_x_y_z_spin": ["Na 0.00 0.00 0.00 0.00", "O -1.37 1.11 -1.46 0.00", "O 1.15 -1.51 -1.33 0.00", "O -1.44 -1.43 1.18 0.02", "O -1.02 1.51 1.49 0.01", "O 1.59 1.42 -1.01 0.00", "O 1.43 -1.07 1.71 0.83"]}, "spin_on_all_atoms_by_element": {"HSE06": {"In": -0.03, "Na": 0.0, "O": 1.02}, "DD-PBE0": {"In": -0.02, "Na": 0.0, "O": 1.02}, "r²SCAN": {"In": -0.03, "Na": 0.0, "O": 1.03}, "PBEsol": {"In": -0.02, "Na": 0.0, "O": 1.01}}, "isotopes": {"²³Na": {"I": "3/2", "γ/2π_MHz/T": 11.269, "Q_barn": 0.104, "natural_abundance_percent": 100.0, "tests_on_radicals": {"with s-like spin": {"all_electron_a_in_HSE06_MHz": 877, "VASP's_error_percent": {"HSE06": -3, "r²SCAN": -13, "PBEsol": -3}}}}, "¹⁷O": {"I": "5/2", "γ/2π_MHz/T": -5.774, "Q_barn": -0.0256, "natural_abundance_percent": 0.038, "tests_on_radicals": {"with s-like spin": {"all_electron_a_in_HSE06_MHz": -275, "VASP's_error_percent": {"HSE06": 3, "r²SCAN": 15, "PBEsol": 6}}, "with pure p spin": {"all_electron_a_in_HSE06_MHz": -58.8, "VASP's_error_percent": {"HSE06": 5, "r²SCAN": 69, "PBEsol": 19}}, "VASP's_error_in_b_in_HSE06_percent": 2}}, "¹¹⁵In": {"I": "9/2", "γ/2π_MHz/T": 9.386, "Q_barn": 0.77, "natural_abundance_percent": 95.71, "tests_on_radicals": {"with s-like spin": {"all_electron_a_in_HSE06_MHz": 3007, "VASP's_error_percent": {"HSE06": -3, "r²SCAN": 0, "PBEsol": 1}}, "with pure p spin": {"all_electron_a_in_HSE06_MHz": -489, "VASP's_error_percent": {"HSE06": -3, "r²SCAN": 2, "PBEsol": -2}}, "VASP's_error_in_b_in_HSE06_percent": 0}}}, "about_the_shells": "No symmetry was imposed on the runs. The approximate point group has those of the crystal's operations that keep the nearby atoms within 0.07 Å (0.2 Å in a flexible network, if its bonds match), and the main spins and their couplings within 15%, in HSE06 or on a mesh if one was run. Spins and tensors are averaged over it, since the supercell and its k-point often have less symmetry than the defect. Where they split like nuclei by more than that, the group found is too low. A shell is the nuclei of one element that lie about as far from the defect's middle and whose principal values match within about 5% of the largest, by symmetry or by chance. Its values are their mean, and its place, neighbours and axis are those of one of them. Only the defect's own atoms, those with the most spin and the most strongly coupled are given, and none that lies nearly as close to the defect's image in the next cell. The values are for one frozen structure, whose spin can be gathered on fewer atoms than ESR finds. A real centre that hops or tunnels between like distortions shows their average, and one on another of the host's sites may differ.", "approximate_point_group": "C1", "shells": [{"nucleus": "²³Na", "count": 1, "role": "the defect's own", "place_Å": "0.00 0.00 0.00", "from_the_nearest_atom_with_the_most_spin_Å": 2.48, "neighbours": "6 O at 2.29 to 2.48 Å", "spin_on_each_atom": {"HSE06": 0.002, "DD-PBE0": 0.002, "r²SCAN": 0.0, "PBEsol": 0.001}, "isotropic_a_MHz": {"HSE06": -3.5, "DD-PBE0": -3.63, "r²SCAN": -4.59, "PBEsol": -4.17}, "axial_b_MHz": {"HSE06": 1.74, "DD-PBE0": 1.72, "r²SCAN": 1.24, "PBEsol": 0.76}, "principal_values_in_HSE06_MHz": [-5.27, -5.21, -0.03], "axis_of_b_in_HSE06": "0.61 -0.34 0.72", "quadrupole_coupling_eQVzz/h_MHz": {"HSE06": 3.36, "DD-PBE0": 3.35, "r²SCAN": 2.89, "PBEsol": 2.7}, "η_in_HSE06": 0.37}, {"nucleus": "¹⁷O", "count": 1, "role": "the one with the most spin in HSE06", "place_Å": "1.43 -1.07 1.71", "neighbours": "3 In at 2.16 to 2.40 Å and 1 Na at 2.48 Å", "spin_on_each_atom": {"HSE06": 0.832, "DD-PBE0": 0.824, "r²SCAN": 0.712, "PBEsol": 0.544}, "spin_in_its_sphere_in_HSE06": {"s": 0.011, "p": 0.667}, "isotropic_a_MHz": {"HSE06": -40.1, "DD-PBE0": -38.5, "r²SCAN": -81.4, "PBEsol": -18.9}, "core's_part_of_a_in_HSE06_MHz": 106, "axial_b_MHz": {"HSE06": -122, "DD-PBE0": -122, "r²SCAN": -107, "PBEsol": -79.1}, "principal_values_in_HSE06_MHz": [-285, 82.9, 81.8], "axis_of_b_in_HSE06": "-0.68 0.72 0.11", "quadrupole_coupling_eQVzz/h_MHz": {"HSE06": -14.1, "DD-PBE0": -14.0, "r²SCAN": -11.8, "PBEsol": -7.96}, "η_in_HSE06": 0.23}, {"nucleus": "¹¹⁵In", "count": 1, "place_Å": "2.60 -2.23 -0.02", "from_the_nearest_atom_with_the_most_spin_Å": 2.4, "neighbours": "6 O at 2.08 to 2.40 Å", "spin_on_each_atom": {"HSE06": -0.007, "DD-PBE0": -0.006, "r²SCAN": -0.006, "PBEsol": -0.002}, "spin_in_its_sphere_in_HSE06": {"s": -0.009, "p": -0.007, "d": 0.006}, "isotropic_a_MHz": {"HSE06": -218, "DD-PBE0": -214, "r²SCAN": -225, "PBEsol": -145}, "axial_b_MHz": {"HSE06": 2.96, "DD-PBE0": 2.96, "r²SCAN": 2.44, "PBEsol": 2.06}, "principal_values_in_HSE06_MHz": [-224, -218, -212], "quadrupole_coupling_eQVzz/h_MHz": {"HSE06": 130, "DD-PBE0": 129, "r²SCAN": 117, "PBEsol": 108}, "η_in_HSE06": 0.33}, {"nucleus": "¹¹⁵In", "count": 1, "place_Å": "3.00 0.05 2.67", "from_the_nearest_atom_with_the_most_spin_Å": 2.16, "neighbours": "6 O at 2.12 to 2.22 Å", "spin_on_each_atom": {"HSE06": -0.008, "DD-PBE0": -0.008, "r²SCAN": -0.008, "PBEsol": -0.006}, "spin_in_its_sphere_in_HSE06": {"s": -0.004, "p": -0.007, "d": -0.001}, "isotropic_a_MHz": {"HSE06": -108, "DD-PBE0": -106, "r²SCAN": -109, "PBEsol": -107}, "axial_b_MHz": {"HSE06": -2.32, "DD-PBE0": -2.27, "r²SCAN": -2.3, "PBEsol": -1.71}, "principal_values_in_HSE06_MHz": [-113, -108, -103], "quadrupole_coupling_eQVzz/h_MHz": {"HSE06": -96.1, "DD-PBE0": -95.8, "r²SCAN": -90.9, "PBEsol": -96.0}, "η_in_HSE06": 0.73}, {"nucleus": "¹¹⁵In", "count": 1, "place_Å": "-0.07 -2.61 2.32", "from_the_nearest_atom_with_the_most_spin_Å": 2.22, "neighbours": "6 O at 2.13 to 2.25 Å", "spin_on_each_atom": {"HSE06": -0.007, "DD-PBE0": -0.007, "r²SCAN": -0.007, "PBEsol": -0.005}, "spin_in_its_sphere_in_HSE06": {"s": -0.003, "p": -0.006, "d": -0.001}, "isotropic_a_MHz": {"HSE06": -71.5, "DD-PBE0": -70.7, "r²SCAN": -77.2, "PBEsol": -82.6}, "axial_b_MHz": {"HSE06": -2.5, "DD-PBE0": -2.47, "r²SCAN": -2.59, "PBEsol": -2.38}, "principal_values_in_HSE06_MHz": [-76.5, -69.9, -68.1], "axis_of_b_in_HSE06": "0.76 0.53 -0.38", "quadrupole_coupling_eQVzz/h_MHz": {"HSE06": 190, "DD-PBE0": 189, "r²SCAN": 167, "PBEsol": 151}, "η_in_HSE06": 0.77}, {"nucleus": "¹¹⁵In", "count": 1, "place_Å": "0.05 -5.07 0.06", "from_the_nearest_atom_with_the_most_spin_Å": 4.54, "neighbours": "6 O at 2.15 to 2.22 Å", "spin_on_each_atom": {"HSE06": 0.0, "DD-PBE0": 0.0, "r²SCAN": 0.0, "PBEsol": 0.001}, "spin_in_its_sphere_in_HSE06": {"s": -0.001, "d": 0.001}, "isotropic_a_MHz": {"HSE06": -29.9, "DD-PBE0": -29.9, "r²SCAN": -41.9, "PBEsol": -39.3}, "axial_b_MHz": {"HSE06": 1.18, "DD-PBE0": 1.24, "r²SCAN": 1.45, "PBEsol": 1.78}, "principal_values_in_HSE06_MHz": [-31.2, -31.0, -27.6], "axis_of_b_in_HSE06": "0.68 0.66 0.31", "quadrupole_coupling_eQVzz/h_MHz": {"HSE06": 152, "DD-PBE0": 152, "r²SCAN": 143, "PBEsol": 146}, "η_in_HSE06": 0.28}, {"nucleus": "¹⁷O", "count": 1, "place_Å": "4.06 -1.44 1.41", "from_the_nearest_atom_with_the_most_spin_Å": 2.68, "neighbours": "4 In at 2.17 to 2.24 Å", "spin_on_each_atom": {"HSE06": 0.066, "DD-PBE0": 0.067, "r²SCAN": 0.078, "PBEsol": 0.081}, "spin_in_its_sphere_in_HSE06": {"s": 0.001, "p": 0.06}, "isotropic_a_MHz": {"HSE06": -5.97, "DD-PBE0": -5.44, "r²SCAN": -7.38, "PBEsol": -0.59}, "core's_part_of_a_in_HSE06_MHz": 10.0, "axial_b_MHz": {"HSE06": -11.9, "DD-PBE0": -12.1, "r²SCAN": -13.6, "PBEsol": -13.2}, "principal_values_in_HSE06_MHz": [-29.8, 6.14, 5.74], "axis_of_b_in_HSE06": "1.00 0.05 -0.05", "quadrupole_coupling_eQVzz/h_MHz": {"HSE06": -1.96, "DD-PBE0": -1.97, "r²SCAN": -1.97, "PBEsol": -1.75}, "η_in_HSE06": 0.6}, {"nucleus": "¹⁷O", "count": 1, "place_Å": "1.47 -3.68 1.06", "from_the_nearest_atom_with_the_most_spin_Å": 2.69, "neighbours": "4 In at 2.13 to 2.25 Å", "spin_on_each_atom": {"HSE06": 0.059, "DD-PBE0": 0.06, "r²SCAN": 0.075, "PBEsol": 0.083}, "spin_in_its_sphere_in_HSE06": {"s": 0.001, "p": 0.055}, "isotropic_a_MHz": {"HSE06": -5.37, "DD-PBE0": -4.96, "r²SCAN": -7.94, "PBEsol": -2.13}, "core's_part_of_a_in_HSE06_MHz": 9.13, "axial_b_MHz": {"HSE06": -10.9, "DD-PBE0": -11.1, "r²SCAN": -13.3, "PBEsol": -13.6}, "principal_values_in_HSE06_MHz": [-27.2, 5.77, 5.3], "axis_of_b_in_HSE06": "0.20 0.97 0.17", "quadrupole_coupling_eQVzz/h_MHz": {"HSE06": -2.07, "DD-PBE0": -2.08, "r²SCAN": -2.12, "PBEsol": -2.15}, "η_in_HSE06": 0.63}], "agreement_between_methods": {"about": "Each is against HSE06. The overlap is 1 − Σ|s − s′|/Σ(|s| + |s′|) over all atoms, and is 1 where their spins are the same. The counts and the mean are over the shells above that have a principal value of 5 MHz or more in HSE06, and the mean is of the changes' sizes, in the principal value whose axis lies nearest to that of HSE06's largest. DD-PBE0 has nearly HSE06's share of exact exchange in this host, so their agreement is little test.", "DD-PBE0": {"overlap_of_the_atoms'_spins": 0.99, "shells_with_the_same_sign_of_a": "8 of 8", "same_strongest_shell": true, "mean_change_in_the_largest_principal_value_percent": 1}, "r²SCAN": {"overlap_of_the_atoms'_spins": 0.88, "shells_with_the_same_sign_of_a": "8 of 8", "same_strongest_shell": true, "mean_change_in_the_largest_principal_value_percent": 14}, "PBEsol": {"overlap_of_the_atoms'_spins": 0.72, "shells_with_the_same_sign_of_a": "8 of 8", "same_strongest_shell": true, "mean_change_in_the_largest_principal_value_percent": 18}}, "host_crystal": {"space_group": "Ia-3", "primitive_cell_Å": ["5.0785 5.0785 5.0785", "5.0785 -5.0785 -5.0785", "-5.0785 5.0785 -5.0785"], "supercell_matrix": [[-1, 1, 0], [-1, -1, -2], [-1, -2, -1]], "nearest_image_Å": 14.4}, "run_times": ["a rough start in PBEsol or PBEsol+U, an HSE06 relaxation, and the couplings in HSE06 and then in the three other methods, in VASP (160 atoms): 5,009 s on 32 vCPUs (Intel Xeon)."]}